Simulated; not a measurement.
{"formula": "Sc5Sb2As2", "space_group": "Cmce", "property": "plasma frequency and Fermi velocity", "method": {"name": "r²SCAN", "program": "The DFT code and BoltzTraP2 26.3.1", "known_error": "In our tests on 28 metals, its plasma frequencies missed the measured ones by 13% in the median and were mostly too high, most of all in the magnets Fe and FeSn, at 1.7 and 2.6 times the measured."}, "notes": ["BoltzTraP2 interpolated the bands from 688 irreducible k-points. The sums over the Fermi surface are at 300 K, without spin–orbit coupling. The plasma frequency is Drude's, unscreened. All electrons are taken to have one mean free path λ, which isn't calculated. Correlations that make electrons heavier are left out.", "These are the figures of the magnetic order that is given, and can change much with that order."], "caution": "The crystal's structure or ground state is in some doubt; see the notes after the results.", "values": {"plasma_frequency_eV": 1.65, "rms_fermi_velocity_1e5_m_per_s": 1.95, "resistivity_times_mean_free_path_1e-16_ohm_m2": 38.2, "lowest_plasma_frequency_eV": 1.53, "highest_plasma_frequency_eV": 1.75, "resistivity_times_mean_free_path_along_best_axis_1e-16_ohm_m2": 34.5, "resistivity_times_mean_free_path_along_worst_axis_1e-16_ohm_m2": 42.2, "spin_polarisation_of_current_percent": 26}, "structure": {"cell": {"a": 14.094, "b": 7.484, "c": 7.484}, "sites": [["Sc", "4a", 0, 0, 0], ["Sc", "16g", 0.1255, 0.154, 0.3425], ["Sb", "8d", 0.2033, 0, 0], ["As", "8f", 0, 0.1486, 0.6454]], "relaxed_in": "r²SCAN", "starting_structure": "a calculated one from the Alexandria database"}, "ground_state": {"method": "r²SCAN", "program": "dft", "energy_above_hull_meV_per_atom": 60, "magnetic_order": "ferromagnetic"}, "notes_on_the_results": {"notes": ["The plasma frequency is 1.75 eV along b, 1.65 along c and 1.53 along a, with a root mean square of 1.65.", "The resistivity times λ is 34.5 × 10⁻¹⁶ Ω m² along b, 38.7 along c and 42.2 along a, with a harmonic mean of 38.2.", "The mean plasma frequency is 1.31 eV for the majority spin and 1.00 eV for the minority spin, which add in squares. In these sums the two spins have 0.32 and 0.28 states per eV and atom, with root-mean-square velocities of 2.11 and 1.74 × 10⁵ m/s. With one relaxation time, the current's spin polarisation is 26%, in favour of the majority spin.", "The remaining notes are on the crystal's structure and ground state.", "DFT often gives a metal weak moments that the real one lacks, so this one's may not be real."]}, "run_times": {"this_property": ["r²SCAN single point with band energies, 8 runs (18 atoms, 288 k-points, spin-polarised): from 27 s (bands at 42 k-points) to 4.0 min (bands at 320 k-points) on 16 vCPUs, summing to 14 min.", "BoltzTraP2, band interpolation and Boltzmann transport, 4 runs (18 atoms, 18 bands): from 3 s (42 irreducible k-points) to 6 s (688 irreducible k-points) on 4 vCPUs (AMD EPYC), summing to 16 s.", "Together these used 3.8 vCPU-hours."]}}